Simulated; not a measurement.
{"formula": "Li3Ni2OsO6", "space_group": "C2/m", "property": "Mössbauer parameters", "of": {"nucleus": "189Os"}, "method": {"name": "r²SCAN", "program": "dft", "known_error": "These runs use the DFT code's usual PAW data, as the ground state did."}, "notes": ["The parameters are for atoms at rest. Velocities are for the γ ray of 36.2 keV. They are calculated without the U, on the structure and in the magnetic order that r²SCAN+U gave. The coupling is eQVzz, for the ground level's tabulated quadrupole moment Q of +860 mb (Stone, IAEA, INDC(NDS)-0833, 2021).", "The hyperfine field rests on the calculated magnetic order, leaves out its orbital and dipolar parts, which can be as large, and isn't given as a value. It has hardly been tested at this nucleus, and may be several times off.", "The isomer shift is against a source of ¹⁸⁹Ir, from the density at the nucleus by a straight line that is fitted to the measured shifts of 5 sites. So few sites, none of them in an alloy, make the known error itself unsure, and three of them are complex ions, which we calculated in salts of our own choice. We haven't compared this nucleus's calculated couplings with measured ones.", "Spin–orbit coupling is left out, which can move the gradients at and beside Os. In our tests it moved some heavy elements' by next to nothing, and Bi's in Bi₂Se₃ by over half.", "The gradients are those of the magnetic state, whose order, uneven filling of the orbitals or slight distortion can give a site a gradient or an asymmetry that the structure's symmetry forbids.", "The gradient at Os depends on how its open d shell is filled, which spin–orbit coupling, left out here, can change. In our tests on four salts of Fe with nearly degenerate d orbitals, the splittings were mostly 1.6 to 3 times too large.", "Where the asymmetry is near 1, the signs and Vzz's axis say little.", "The remaining notes are on the crystal's structure and ground state.", "With spin–orbit coupling a gap in r²SCAN+U is usually too narrow, so it needn't be nearer the real one than the gap without.", "The magnetic orders were compared without spin–orbit coupling, which is strong on Os, and can change which is lowest.", "r²SCAN+U can choose the wrong magnetic order, or give one to a crystal that really has none."], "caution": "The crystal's structure or ground state is in some doubt; see the notes after the results.", "values": {"sites": {"Os": {"isomer_shift_mm_per_s": -0.17, "quadrupole_coupling_mm_per_s": -2.64, "Vzz_1e21_V_per_m2": -3.71, "asymmetry": 0.89, "Vzz_axis": "at 19° to its shortest bond (to O)", "contact_hyperfine_field_T": null}}}, "structure": {"cell": {"a": 5.156, "b": 8.912, "c": 5.083, "beta": 109.95}, "sites": [["Li", "2a", 0, 0, 0], ["Li", "4g", 0, 0.3294, 0], ["Ni", "4h", 0, 0.1666, 0.5], ["Os", "2d", 0, 0.5, 0.5], ["O", "4i", 0.2587, 0, 0.7288], ["O", "8j", 0.2369, 0.3409, 0.733]], "relaxed_in": "r²SCAN+U (U = 2.4 eV on Ni)", "starting_structure": "a calculated one from the Alexandria database"}, "ground_state": {"method": "r²SCAN+U", "program": "dft", "energy_above_hull_meV_per_atom": 1, "magnetic_order": "antiferromagnetic"}, "notes_on_the_results": {"notes": ["At Os the calculation gives a contact hyperfine field of size 89.7 T.", "By Löwdin's projections in the DFT code, Os's d orbitals hold 5.76 electrons, and dxy + dx²−y² − (dxz + dyz)/2 − dz² is +0.01, with z along the axis of Vzz. These counts move charge from anions to cations, so they compare only between sites with like neighbours, and to about 0.03 electron. A positive imbalance makes Vzz more positive, but uneven p orbitals, which aren't counted, often outweigh it.", "The remaining notes are on the crystal's structure and ground state.", "The crystal has moments on Os, which has no U, and in our tests on such compounds the gap in r²SCAN+U was typically a third of HSE06's."]}, "run_times": {"this_property": ["r²SCAN single point with electric field gradients (24 atoms, 196 k-points, spin-polarised): 92 s on 4 vCPUs (Intel Xeon).", "r²SCAN single point (24 atoms, 42 k-points, spin-polarised): 21 s on 4 vCPUs (Intel Xeon).", "r²SCAN single point (24 atoms, 196 k-points, spin-polarised): 12 s on 16 vCPUs (AMD EPYC).", "r²SCAN single point (24 atoms, 196 k-points, spin-polarised): 40 s on 16 vCPUs (Intel Xeon).", "Together these used 21 vCPU-minutes."]}}